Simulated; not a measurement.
{"formula": "Ba2PtGaO6", "space_group": "R-3m", "property": "lattice thermal conductivity", "of": {"temperature_K": 600}, "method": {"name": "the phonons' Boltzmann equation by relaxation times, with three-phonon and isotope scattering but none by electrons or spins, and wave-like tunnelling between branches, on forces from r²SCAN", "program": "The DFT code and phono3py 4.13, with our own scripts for the force constants", "known_error": "In our tests near 300 K, some in PBEsol, crystals that were too anharmonic for this method or had imaginary modes came out at 0.3 to 4 times the measured value."}, "notes": ["The crystal is taken as perfectly ordered, and any mixing of its elements on one kind of site, as in a solid solution, would usually lower the conductivity, and greatly if their masses differ widely.", "An element's sites are numbered in the order in which the structure lists them.", "The supercells' electrons are smeared by 0.2 eV, which weakens any anomaly that comes from the Fermi surface.", "The values leave out spin–orbit coupling.", "The remaining notes are on the crystal's structure and ground state.", "Without a U, r²SCAN can turn an insulating oxide or halide with moments into a metal.", "The magnetic orders were compared without spin–orbit coupling, which is strong on Pt, and can change which is lowest.", "r²SCAN can give a metal moments that are too large, or that the real one lacks, and can choose the wrong order."], "caution": "Some of these results are doubtful; see the notes after them.", "values": {"conductivity_W_per_m_K": null}, "structure": {"cell": {"a": 5.738, "c": 28.661}, "sites": [["Ba", "6c", 0, 0, 0.1273], ["Ba", "6c", 0, 0, 0.2864], ["Pt", "3a", 0, 0, 0], ["Pt", "3b", 0, 0, 0.5], ["Ga", "6c", 0, 0, 0.4069], ["O", "18h", 0.1519, 0.8481, 0.4552], ["O", "18h", 0.1639, 0.8361, 0.04]], "relaxed_in": "r²SCAN", "starting_structure": "a calculated one from the Alexandria database"}, "ground_state": {"method": "r²SCAN", "program": "dft", "energy_above_hull_meV_per_atom": 40, "magnetic_order": "ferromagnetic"}, "notes_on_the_results": {"notes": ["The conductivity isn't settled, since the fitted force constants give imaginary phonons, among them one of 24i cm⁻¹ at Γ, with 84% of its kinetic energy on O (80% on O2) and 13% on Ba (11% on Ba2), so the crystal may be unstable at 0 K in this method, though the error from the fit or the k-points can be as large in a soft mode.", "With the imaginary modes simply left out, phono3py gives 0.71 W/(m K) at 600 K, as a mean over directions, with principal values from 0.69 to 0.75. That is by relaxation times and tunnelling, and without four-phonon scattering. It may be far off, and counts as no value. In our test in DFT, five real crystals with modes of up to 110i cm⁻¹ came out at 0.3 to 1.9 times their measured conductivities.", "The forces are those of the ferromagnetic state that was calculated, at 0 K. Heat that the spins carry is left out, and so is their scattering of phonons. That scattering would lower the lattice's part, above all where the spins are disordered. In r²SCAN the crystal has no gap, or one of under 0.1 eV. Heat that electrons carry, which is most of a good metal's, is left out, and so is their scattering of phonons. In our test, InAs, InSb and black phosphorus, whose calculated gaps are under 0.1 eV, came within 13% of their measured conductivities. Cu, TiC and θ-TaN came within 15% of the lattice's part in published calculations that have that scattering, but W was 4 times as high. Al was about 2 to 3.5 times as high as published even without it. TiN, HfN, TaC and NbC, which were checked for their high values, were 4 to 9 times as high as published lattice parts.", "Its harmonic spectrum, by frozen waves, has a mode of 22i cm⁻¹ at Γ, so the crystal may distort at 0 K, and all of this is for the undistorted structure. r²SCAN can invent an imaginary mode in a magnetic metal: in our test it gave a stable ferromagnet (hcp Co) a large one, in two programs. In those waves only one wavevector has an imaginary mode, as in that test, so it may well be invented, and the same error may be in the other modes.", "The remaining notes are on the crystal's structure and ground state.", "The Pt ions lie on a symmetry axis and, by a rough count from the net moment, may have their d level partly filled. Uniform strains that split it led to no clearly lower state, but no run started from a Jahn–Teller distortion that alternates from ion to ion. So r²SCAN could have missed a gap that needs such a distortion, or an order of the orbitals or charges."]}, "run_times": {"this_property": ["Drawing of randomly displaced supercells: 2 s on 4 vCPUs (AMD EPYC).", "r²SCAN single point, 74 runs (spin-polarised): from 31 s (60 atoms, 25 k-points) to 8.5 min (100 atoms, 30 k-points) on 16 vCPUs, summing to 3.0 h.", "phono3py, harmonic phonons, after a fit of force constants to given forces (20 atoms, 441 q-points): 96 s on 16 vCPUs (AMD EPYC).", "phono3py, phonon Boltzmann transport by relaxation times with three-phonon scattering, after a fit of force constants to given forces (20 atoms, 441 q-points): 4.9 min on 16 vCPUs (AMD EPYC).", "Together these used 50 vCPU-hours."]}}